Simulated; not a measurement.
{"formula": "LiAtO3", "space_group": "P6_3", "property": "spin–orbit splittings at the band edges", "method": {"name": "r²SCAN with spin–orbit coupling", "program": "dft", "known_error": "In our tests on 11 semiconductors with no atom heavier than tellurium, r²SCAN's split-off energies were typically 5% under the measured ones (in Carrier and Wei, arXiv:cond-mat/0403409), while its gaps are usually too narrow, and its spin splittings have had only one test against measurement (Sakano et al., arXiv:1205.3005)."}, "notes": ["The bands, and so the gap, were made self-consistent with spin–orbit coupling, with no atom moved.", "Coordinates of k are in the reciprocal axes of the conventional cell.", "The remaining notes are on the crystal's structure and ground state.", "Nearly all the compounds of At from which the hull is built are copies of like elements' compounds, so a missing competing phase is likelier than usual.", "Spin–orbit coupling, left out unless a result names it, is strong in At. In our r²SCAN tests it raised four astatides' formation energies by 0.2 eV per At atom, lowered KAtF₄'s by as much, and narrowed the astatides' gaps by up to 0.9 eV.", "The gap in r²SCAN is typically 20 to 30% too narrow, by our tests.", "With spin–orbit coupling a gap in r²SCAN is usually too narrow, so it needn't be nearer the real one than the gap without."], "caution": "The crystal's structure or ground state is in some doubt; see the notes after the results.", "values": {"r²SCAN_gap_without_the_coupling_eV": 3.2, "r²SCAN_gap_with_the_coupling_eV": 2.2, "valence_top_at": "near k = (0.08, 0.04, 0)", "conduction_bottom_at": "near k = (0, 0, 0.44)", "valence_spin_splitting_meV": 56, "valence_spin_splitting_coefficient_α_eV_Å": 0.22, "conduction_spin_splitting_meV": 160, "conduction_spin_splitting_coefficient_α_eV_Å": 1.2}, "structure": {"cell": {"a": 5.426, "c": 4.94}, "sites": [["Li", "2a", 0, 0, 0], ["At", "2b", "1/3", "2/3", 0.0336], ["O", "6c", 0.0535, 0.3354, 0.2418]], "relaxed_in": "r²SCAN", "starting_structure": "a guess, made by putting other elements into another crystal's structure, with its cell estimated from like compounds, by learned potentials and a fit to DFT's volumes"}, "ground_state": {"method": "r²SCAN", "program": "dft", "energy_above_hull_meV_per_atom": 26, "magnetic_order": "none"}, "notes_on_the_results": {"notes": ["Without the coupling, neither edge is a threefold level that lies clear of the other bands, so no split-off energy is given.", "Spins at the valence edge: the band's two branches lie 56 meV apart. The edge lies 0.147 Å⁻¹ from Γ, where time reversal makes them meet, and 27 meV higher than the band there. Near Γ they part by 2αk, with a linear coefficient α of 0.22 eV Å across [0 0 1] and next to nothing along it. The spins circle round the point at right angles to k, in Rashba's pattern. Their component along any one axis makes up at most 49% of their squared length, with each direction of k weighted by its splitting squared. Rashba's pattern makes up 92% of the spins' squared length, with the same weights.", "Spins at the conduction edge: the band's two branches lie 165 meV apart. The edge lies 0.073 Å⁻¹ from A, where time reversal makes them meet, and 44 meV lower than the band there. Near A they part by 2αk, with a linear coefficient α of 1.18 eV Å along [0 0 1] and next to nothing across it. The spins keep mostly to one axis, along [0 0 1]. Their component along it makes up 100% of their squared length, with each direction of k weighted by its splitting squared. Rashba's pattern makes up 0% of the spins' squared length, with the same weights.", "The remaining notes are on the crystal's structure and ground state.", "The crystal lies 26 meV per atom above another structure of this formula, one built by analogy with a form of NaIO₃, in space group Pnma."]}, "run_times": {"this_property": ["r²SCAN+SOC single point with band energies (10 atoms, 5×5×5 k-mesh, with a search for the band edges over many further k-points): 75 s on 16 vCPUs (Intel Xeon)."]}}